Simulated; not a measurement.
{"series": "exchange with a surface group, as the crystal changes (reaction: H₂O(g) + CH₃* → OH* + CH₄(g); face: (10-10); cover of the other sites: none; other atom's group: H)", "what_changes": "the crystal", "about": "These values are gathered from the members' own records, and the series may have further members that aren't given here. A pair of members is compared in the methods that have both. The methods disagree on it if two put it in opposite orders, each by more than any stated margin, and it's otherwise too close to tell if one is within that margin. Signs are counted likewise. A percentage is null where the mean size is within the margin. Agreement between methods doesn't show that they're right.", "quantities": [{"quantity": "the reaction energy, in eV", "methods_and_checks": ["Plane-wave PAW DFT on slabs in the DFT code, with no zero-point terms. A learned potential proposed the structures, r²SCAN+rVV10 converged them, and any other method is a single point on those. This sort of step hasn't been checked against measurements. Where 17 of our saddles' energies from the gas were set against experiments, mostly for small molecules on silicon and metals, r²SCAN+rVV10 was off by 0.38 eV on average (70% of their mean size), and too low in 16. On the same structures the error was 0.30 eV (55%) in rev-vdW-DF2, 0.28 eV (51%) in RPBE. RPBE has no dispersion term, so can put a state that dispersion binds, as it does a large adsorbed molecule, far too high. The methods' agreement is therefore also counted without it."], "members": [{"member": "GaN, at a surface Ga atom", "r²SCAN+rVV10": -0.85, "HSE06-D3(BJ)": -0.74, "rev-vdW-DF2": -0.77, "RPBE": -0.81, "ωB97M-V": -0.78}, {"member": "InN, at a surface In atom", "r²SCAN+rVV10": -0.77, "HSE06-D3(BJ)": -0.52, "rev-vdW-DF2": -0.67, "RPBE": -0.63}], "agreement": {"margin": 0.03, "all methods but RPBE": {"on_each_member's_sign": {"agree": 2, "disagree": 0}, "on_each_pair's_order": {"agree": 1, "disagree": 0}}, "all methods": {"on_each_member's_sign": {"agree": 2, "disagree": 0}, "on_each_pair's_order": {"agree": 1, "disagree": 0}}, "HSE06-D3(BJ) against r²SCAN+rVV10": {"on_each_member's_sign": {"agree": 2, "disagree": 0}, "on_each_pair's_order": {"agree": 1, "disagree": 0}, "mean_difference": 0.18, "mean_absolute_difference_as_percent_of_the_mean_size": 22.2, "mean_absolute_difference_in_changes_between_members_as_percent_of_their_mean_size": 175.0}, "rev-vdW-DF2 against r²SCAN+rVV10": {"on_each_member's_sign": {"agree": 2, "disagree": 0}, "on_each_pair's_order": {"agree": 1, "disagree": 0}, "mean_difference": 0.09, "mean_absolute_difference_as_percent_of_the_mean_size": 11.1, "mean_absolute_difference_in_changes_between_members_as_percent_of_their_mean_size": 25.0}, "RPBE against r²SCAN+rVV10": {"on_each_member's_sign": {"agree": 2, "disagree": 0}, "on_each_pair's_order": {"agree": 1, "disagree": 0}, "mean_difference": 0.09, "mean_absolute_difference_as_percent_of_the_mean_size": 11.1, "mean_absolute_difference_in_changes_between_members_as_percent_of_their_mean_size": 125.0}}}]}